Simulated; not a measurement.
{"formula": "VCrInC", "space_group": "P-3m1", "property": "electric field gradients and quadrupole couplings", "method": {"name": "r²SCAN", "program": "dft", "known_error": "In our tests on 74 crystals, none a known magnet or with a U, 83 quadrupole couplings lay typically 10% from the measured ones, but small ones can be far off, and in four salts with nearly degenerate d orbitals Fe's Mössbauer splittings were mostly 1.6 to 3 times too large."}, "notes": ["The gradients are for atoms at rest. Vzz is the tensor's principal value of largest size. A coupling is the size of eQVzz/h, for the isotope's tabulated quadrupole moment Q (Stone, IAEA, INDC(NDS)-0833, 2021). A site's number counts its element's sites in the structure's order.", "Spin–orbit coupling is left out, which can move the gradients at and beside In. In our tests it moved some heavy elements' by next to nothing, and Bi's in Bi₂Se₃ by over half.", "The gradients are those of the magnetic state, whose order, uneven filling of the orbitals or slight distortion can give a site a gradient or an asymmetry that the structure's symmetry forbids. Where it makes a site's atoms differ, the largest is given. An NQR line leaves out the hyperfine field of that order, which would split it.", "The remaining notes are on the crystal's structure and ground state.", "r²SCAN puts the magnetic metals Cr, Fe and Co too low in energy beside many of their compounds, so one that has been made can seem unstable, most of all where that element is among its competing phases.", "r²SCAN can give a metal moments that are too large, or that the real one lacks, and can choose the wrong order."], "caution": "Some of these results are doubtful; see the notes after them.", "values": {"sites": {"V": {"Vzz_1e21_V_per_m2": 0.12, "asymmetry": 0.0, "isotope": "51V", "quadrupole_coupling_size_MHz": 0.148, "highest_NQR_line_MHz": 0.032}, "Cr": {"Vzz_1e21_V_per_m2": 1.64, "asymmetry": 0.0, "isotope": "53Cr", "quadrupole_coupling_size_MHz": 5.96, "highest_NQR_line_MHz": 2.98}, "In": {"Vzz_1e21_V_per_m2": -21.6, "asymmetry": 0.0, "Vzz_axis": "along c", "isotope": "115In", "quadrupole_coupling_size_MHz": 403, "highest_NQR_line_MHz": 67.2}, "C1": {"Vzz_1e21_V_per_m2": 0.16, "asymmetry": 0.0}, "C2": {"Vzz_1e21_V_per_m2": 0.09, "asymmetry": 0.0}}}, "structure": {"cell": {"a": 3.05, "c": 13.397}, "sites": [["V", "2d", "1/3", "2/3", 0.0764], ["Cr", "2d", "1/3", "2/3", 0.4258], ["In", "2d", "1/3", "2/3", 0.7497], ["C", "1a", 0, 0, 0], ["C", "1b", 0, 0, 0.5]], "relaxed_in": "r²SCAN", "starting_structure": "a calculated one from the Open Quantum Materials Database"}, "ground_state": {"method": "r²SCAN", "program": "dft", "energy_above_hull_meV_per_atom": 71, "magnetic_order": "antiferromagnetic"}, "notes_on_the_results": {"notes": ["By Löwdin's projections, In's p orbital along the axis of Vzz holds 1.03 electrons, and the two across it 0.66 each on average. These counts move charge from anions to cations, so they compare only between sites with like neighbours, and to about 0.03 electron. In our tests such counts followed large changes of a gradient, but not always those of about 10%.", "At V, Cr, C1 and C2, a coarser mesh of k-points may change the gradient by up to a quarter, or by 0.04 × 10²¹ V/m² where it is small."]}, "run_times": {"this_property": ["r²SCAN single point with electric field gradients, 2 runs (16 atoms, spin-polarised): 14 s (512 k-points) and 24 s (882 k-points) on 16 vCPUs (AMD EPYC).", "r²SCAN single point (16 atoms, 512 k-points, spin-polarised): 15 s on 16 vCPUs (AMD EPYC).", "Together these used 14 vCPU-minutes."]}}